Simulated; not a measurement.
{"formula": "Zr2FePtBi2", "space_group": "I-42d", "property": "lattice thermal conductivity", "of": {"temperature_K": 300}, "method": {"name": "the phonons' Boltzmann equation with three-phonon, four-phonon and isotope scattering, and wave-like tunnelling between branches, on forces from r²SCAN", "program": "The DFT code, phono3py 4.13 and FourPhonon 1.3, with our own scripts for the force constants", "known_error": "In our test of r²SCAN near 300 K on 44 crystals that are bonded in three dimensions, it lay typically 13% above single crystals' measured values and 50% above polycrystals', and one in ten was off by a factor of 2."}, "notes": ["The crystal is taken as perfectly ordered, and any mixing of its elements on one kind of site, as in a solid solution, would usually lower the conductivity, and greatly if their masses differ widely.", "The conductivity is a mean over directions, for the perfect lattice as it is at 0 K, whether or not that survives to this temperature.", "The force constants were fitted to the forces in 118 randomly displaced supercells, with Born charges found by perturbation theory with r²SCAN.", "The strongest bonds set the cubic forces' share, which says little of a loosely held atom.", "The carriers' medians are weighted by the heat that each mode carries, and that of the free path needn't be the product of the other two. These medians follow whichever modes still carry the heat, so more scattering can raise them.", "Branches are counted from the lowest at each wavevector.", "The phonons' mesh has 810 wavevectors, and a listed mode's share of the heat is that of all its equivalent wavevectors together. The modes nearest Γ also stand for the longer waves that the mesh misses, so their shares, and those of the lowest frequencies, depend on the mesh.", "Tunnelling between branches is in the conductivity, and is left out of the shares of the heat and of the medians.", "Wavevectors q are in the reciprocal axes of the conventional cell.", "The vibrations are calculated without spin–orbit coupling, which can shift them with such heavy atoms.", "The remaining notes are on the crystal's structure and ground state.", "r²SCAN puts the magnetic metals Cr, Fe and Co too low in energy beside many of their compounds, so one that has been made can seem unstable, most of all where that element is among its competing phases."], "caution": "The crystal's structure or ground state is in some doubt; see the notes after the results.", "structure": {"cell": {"a": 6.374, "c": 12.62}, "sites": [["Zr", "8d", 0.2437, 0.25, 0.125], ["Fe", "4a", 0, 0, 0], ["Pt", "4b", 0, 0, 0.5], ["Bi", "8d", 0.7707, 0.25, 0.125]], "relaxed_in": "r²SCAN", "starting_structure": "a calculated one from the Open Quantum Materials Database"}, "values": {"conductivity_W_per_m_K": 6.8, "conductivity_by_axis_W_per_m_K": {"a": 7.0, "b": 7.0, "c": 6.4}, "isotopically_pure_conductivity_W_per_m_K": 6.8, "conductivity_in_100_nm_grains_W_per_m_K": 4.0, "conductivity_by_axis_within_one_100_nm_grain_W_per_m_K": {"a": 4.1, "b": 4.1, "c": 3.8}, "frequency_below_which_heat_is_carried_in_100_nm_grains_cm-1": {"50%": 58, "90%": 128}, "percent_of_heat_by_the_lowest_three_branches_in_100_nm_grains": 65, "lattice_thermal_diffusivity_mm2_per_s": 3.7, "isochoric_heat_capacity_MJ_per_m3_K": 1.85, "heat_carriers": {"median_free_path_nm": 61, "median_speed_km_per_s": 2.1, "median_lifetime_ps": 25, "percent_of_heat_capacity_that_carries_half_the_heat": 1.2}, "frequency_below_which_heat_is_carried_cm-1": {"50%": 48, "90%": 100}, "percent_of_heat_by_frequency_cm-1": {"0 to 20": 11, "20 to 40": 29, "40 to 60": 29, "60 to 80": 14, "80 to 100": 7, "100 to 120": 4, "120 to 140": 2, "over 140": 5}, "percent_of_heat_by_branch": {"1": 24, "2": 26, "3": 28, "4": 2, "5": 2, "6": 1, "7 to 36": 16}, "modes_that_carry_the_most_heat": [{"branch": 3, "at": "q = (1/9, 0, 1/5)", "equivalent_wavevectors": 8, "frequency_cm-1": 33, "speed_km_per_s": 4.1, "lifetime_ps": 69, "percent_of_heat": 4.4}, {"branch": 3, "at": "q = (1/9, 0, 0)", "equivalent_wavevectors": 4, "frequency_cm-1": 26, "speed_km_per_s": 4.4, "lifetime_ps": 97, "percent_of_heat": 4.3}, {"branch": 3, "at": "q = (1/9, 1/9, 1/5)", "equivalent_wavevectors": 8, "frequency_cm-1": 41, "speed_km_per_s": 4.0, "lifetime_ps": 50, "percent_of_heat": 2.7}, {"branch": 2, "at": "q = (1/9, 0, 1/5)", "equivalent_wavevectors": 8, "frequency_cm-1": 20, "speed_km_per_s": 2.5, "lifetime_ps": 89, "percent_of_heat": 2.1}, {"branch": 1, "at": "q = (1/9, 0, 0)", "equivalent_wavevectors": 4, "frequency_cm-1": 11, "speed_km_per_s": 2.0, "lifetime_ps": 230, "percent_of_heat": 2.0}, {"branch": 3, "at": "q = (2/9, 1/9, 1/5)", "equivalent_wavevectors": 16, "frequency_cm-1": 58, "speed_km_per_s": 3.6, "lifetime_ps": 24, "percent_of_heat": 1.8}, {"branch": 3, "at": "q = (0, 0, 1/5)", "equivalent_wavevectors": 2, "frequency_cm-1": 24, "speed_km_per_s": 4.4, "lifetime_ps": 87, "percent_of_heat": 1.7}, {"branch": 1, "at": "q = (1/9, 0, 1/5)", "equivalent_wavevectors": 8, "frequency_cm-1": 17, "speed_km_per_s": 2.1, "lifetime_ps": 97, "percent_of_heat": 1.7}], "heat_capacity_weighted_anharmonic_linewidth_percent_of_frequency": 0.67, "cubic_forces_at_classical_thermal_displacements_percent_of_harmonic": 13, "four_phonon_percent_of_heat_carrying_phonons_scattering": 3, "tunnelling_percent_of_conductivity": 2}, "ground_state": {"method": "r²SCAN", "program": "dft", "energy_above_hull_meV_per_atom": 71, "magnetic_order": "none"}, "notes_on_the_results": {"notes": ["The conductivity would be 3% higher without four-phonon scattering, and unchanged in the relaxation-time approximation.", "Our own correction for the longest sound waves, which phono3py's mesh samples poorly, gives 11% of the conductivity.", "The grains' walls are taken to scatter every phonon. The conductivity in grains includes 0.16 W/(m K) of tunnelling, which was calculated again with the walls' scattering added to the modes' widths. The values by axis within one grain include tunnelling.", "By the fitted force constants, the lowest optical mode at Γ is 76 cm⁻¹, with 70% of its kinetic energy on Bi and 30% on Zr; and the lowest mode of the waves that double the cell, at the zone-boundary point q = (0, 0, 1), is 46 cm⁻¹, moving the atoms mostly perpendicular to c, with 53% of its kinetic energy on Bi, 22% on Zr and 18% on Pt. A mode can be low because its atoms are heavy, so these shares needn't show which atom is held most loosely.", "A separate calculation of its harmonic spectrum, by frozen waves, found no imaginary mode at its own wavevectors.", "The remaining notes are on the crystal's structure and ground state.", "Spin–orbit coupling narrows the gap in r²SCAN little, if at all. In our tests on such compounds of Pb, Bi or Po, that gap was typically 20 to 30% narrower than HSE06's, which may itself be too wide."]}, "run_times": {"this_property": ["Drawing of randomly displaced supercells: 2 s on 4 vCPUs (AMD EPYC).", "r²SCAN single point, 112 runs: from 11 s (36 atoms, 12 k-points) to 52 s (60 atoms, 16 k-points) on 16 vCPUs, summing to 46 min.", "r²SCAN single point, 10 runs (36 atoms, 9 k-points): 34 to 42 s each on 4 vCPUs (AMD EPYC), summing to 6.4 min.", "r²SCAN DFPT permittivity and Born charges with their ground state (12 atoms, 5×5×5 k-mesh, further k-points of its own for the field's response): 36 s on 16 vCPUs (AMD EPYC).", "phono3py and FourPhonon, phonon Boltzmann transport with three-phonon scattering and randomly sampled four-phonon processes, after a fit of force constants to given forces (12 atoms, 810 three-phonon q-points): 4.5 min on 16 vCPUs (AMD EPYC).", "Together these used 14 vCPU-hours."]}}